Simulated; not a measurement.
{"formula": "Ba5Sb2O10", "space_group": "Cmc2_1", "property": "electric field gradients and quadrupole couplings", "method": {"name": "r²SCAN", "program": "dft", "known_error": "In our tests on 74 crystals, 83 quadrupole couplings of various elements lay typically 10% from the measured ones, and within 25% four times in five, though small ones can be far off."}, "notes": ["The gradients are for atoms at rest. Vzz is the tensor's principal value of largest size. A coupling is the size of eQVzz/h, for the isotope's tabulated quadrupole moment Q (Stone, IAEA, INDC(NDS)-0833, 2021). A site's number counts its element's sites in the structure's order.", "Spin–orbit coupling is left out, which can move the gradients at and beside Sb. In our tests it moved some heavy elements' by next to nothing, and Bi's in Bi₂Se₃ by over half.", "The remaining notes are on the crystal's structure and ground state.", "The gap in r²SCAN is typically 20 to 30% too narrow, by our tests."], "values": {"sites": {"Ba1": {"Vzz_1e21_V_per_m2": -11.0, "asymmetry": 0.18, "isotope": "137Ba", "quadrupole_coupling_size_MHz": 63.0, "highest_NQR_line_MHz": 31.7}, "Ba2": {"Vzz_1e21_V_per_m2": -10.7, "asymmetry": 0.36, "isotope": "137Ba", "quadrupole_coupling_size_MHz": 61.0, "highest_NQR_line_MHz": 31.2}, "Ba3": {"Vzz_1e21_V_per_m2": -20.1, "asymmetry": 0.58, "isotope": "137Ba", "quadrupole_coupling_size_MHz": 115, "highest_NQR_line_MHz": 60.4}, "Ba4": {"Vzz_1e21_V_per_m2": -4.86, "asymmetry": 0.56, "isotope": "137Ba", "quadrupole_coupling_size_MHz": 27.8, "highest_NQR_line_MHz": 14.6}, "Ba5": {"Vzz_1e21_V_per_m2": -20.5, "asymmetry": 0.34, "isotope": "137Ba", "quadrupole_coupling_size_MHz": 117, "highest_NQR_line_MHz": 59.5}, "Sb1": {"Vzz_1e21_V_per_m2": 3.5, "asymmetry": 0.28, "Vzz_axis": "at 43° to its shortest bond (to O)", "isotope": "121Sb", "quadrupole_coupling_size_MHz": 46.0, "highest_NQR_line_MHz": 13.6}, "Sb2": {"Vzz_1e21_V_per_m2": 3.39, "asymmetry": 0.04, "Vzz_axis": "at 52° to its shortest bond (to O)", "isotope": "121Sb", "quadrupole_coupling_size_MHz": 44.6, "highest_NQR_line_MHz": 13.4}, "O1": {"Vzz_1e21_V_per_m2": -4.64, "asymmetry": 0.5, "isotope": "17O", "quadrupole_coupling_size_MHz": 2.87, "highest_NQR_line_MHz": 0.824}, "O2": {"Vzz_1e21_V_per_m2": -6.98, "asymmetry": 0.52, "isotope": "17O", "quadrupole_coupling_size_MHz": 4.32, "highest_NQR_line_MHz": 1.24}, "O3": {"Vzz_1e21_V_per_m2": 8.46, "asymmetry": 0.11, "isotope": "17O", "quadrupole_coupling_size_MHz": 5.24, "highest_NQR_line_MHz": 1.57}, "O4": {"Vzz_1e21_V_per_m2": 7.25, "asymmetry": 0.01, "isotope": "17O", "quadrupole_coupling_size_MHz": 4.49, "highest_NQR_line_MHz": 1.35}, "O5": {"Vzz_1e21_V_per_m2": -7.04, "asymmetry": 0.48, "isotope": "17O", "quadrupole_coupling_size_MHz": 4.35, "highest_NQR_line_MHz": 1.25}, "O6": {"Vzz_1e21_V_per_m2": 7.51, "asymmetry": 0.1, "isotope": "17O", "quadrupole_coupling_size_MHz": 4.65, "highest_NQR_line_MHz": 1.39}, "O7": {"Vzz_1e21_V_per_m2": 8.33, "asymmetry": 0.09, "isotope": "17O", "quadrupole_coupling_size_MHz": 5.16, "highest_NQR_line_MHz": 1.54}}}, "structure": {"cell": {"a": 6.085, "b": 10.578, "c": 18.121}, "sites": [["Ba", "4a", 0, 0.0019, 0], ["Ba", "4a", 0, 0.0066, 0.2619], ["Ba", "4a", 0, 0.3175, 0.1107], ["Ba", "4a", 0, 0.3294, 0.8813], ["Ba", "4a", 0, 0.3406, 0.6514], ["Sb", "4a", 0, 0.3304, 0.4596], ["Sb", "4a", 0, 0.3422, 0.3015], ["O", "4a", 0, 0.0682, 0.1305], ["O", "4a", 0, 0.1937, 0.3743], ["O", "4a", 0, 0.4806, 0.5205], ["O", "4a", 0, 0.4933, 0.7548], ["O", "8b", 0.2154, 0.4075, 0.3836], ["O", "8b", 0.2323, 0.2403, 0.5099], ["O", "8b", 0.2423, 0.2755, 0.2444]], "relaxed_in": "r²SCAN", "starting_structure": "a guess, made by putting other elements into another crystal's structure, and relaxing or resizing it with learned potentials"}, "ground_state": {"method": "r²SCAN", "program": "dft", "energy_above_hull_meV_per_atom": 0, "magnetic_order": "none"}, "notes_on_the_results": {"notes": ["By Löwdin's projections, Sb1's p orbital along the axis of Vzz holds 0.61 electrons, and the two across it 0.61 each on average; Sb2's p orbital along the axis of Vzz holds 0.61 electrons, and the two across it 0.61 each on average. These counts move charge from anions to cations, so they compare only between sites with like neighbours, and to about 0.03 electron. In our tests an imbalance of under 0.2 electron followed the gradient poorly."]}, "run_times": {"this_property": ["r²SCAN single point with electric field gradients (34 atoms, 72 k-points): 28 s on 16 vCPUs (AMD EPYC).", "r²SCAN single point (34 atoms, 72 k-points): 35 s on 16 vCPUs (AMD EPYC).", "Together these used 17 vCPU-minutes."]}}